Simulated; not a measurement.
{"series": "Core levels of the products of the adsorption of compounds of Co on bare C54-TiSi₂(001)", "what_changes": "the ligands", "about": "These values are gathered from the members' own records, and the series may have further members that aren't given here. A pair of members is compared in the methods that have both. The methods disagree on it if two put it in opposite orders, each by more than any stated margin, and it's otherwise too close to tell if one is within that margin. Signs are counted likewise. A percentage is null where the mean size is within the margin. Agreement between methods doesn't show that they're right.", "quantities": [{"quantity": "Co 2p3/2 binding energy from the Fermi level, in eV", "methods_and_checks": ["Plane-wave PAW DFT in VASP 6.6.1, as the difference of total energies with and without a core hole, corrected on a surface for the hole's periodic images. Each functional takes the same structure, which r²SCAN+rVV10 in our DFT code relaxed, mostly from a learned potential's proposal. Each element's binding energies are tied to one measured line, so the functionals' agreement on their size shows little, and it's their changes between members that test them. The runs have a frozen core, and on our test molecules r²SCAN's 2p shifts of Al, Si, P and S were on average 6 to 7% larger than all-electron PySCF's, by up to 0.6 eV, and some metals' were off by as large a share or more. A small shift whose initial- and final-state parts nearly cancel can be off by a larger one. A member with unlike atoms of an element gives the sort that its note names. Unless the quantity names an element, that atom can be of another element from one member to the next, as the one that binds comes first. Outside metals each face has its own zero, its vacuum level, so a change of binding energy between faces includes that of their potentials, and spectra wouldn't show it as it stands. Members can differ in their site and coverage, and their own records have the known errors."], "members": [{"member": "Co(CO)3(NO)", "note": "2p3/2 of Co in C3CoO3, bonded to 3 C, and to 2 Si and Ti of the surface; its sort is unchecked against measurements", "r²SCAN": 780.01, "RPBE": 779.98, "PBEsol": 779.95}, {"member": "CoCp(CO)2", "note": "2p3/2 of Co in C5H5Co, bonded to 5 C, and to 2 Si and 2 Ti of the surface; its sort is unchecked against measurements", "r²SCAN": 778.55, "RPBE": 778.57, "PBEsol": 778.58}], "agreement": {"margin": 0.1, "all methods": {"on_each_member's_sign": {"agree": 2, "disagree": 0}, "on_each_pair's_order": {"agree": 1, "disagree": 0}}, "RPBE against r²SCAN": {"on_each_member's_sign": {"agree": 2, "disagree": 0}, "on_each_pair's_order": {"agree": 1, "disagree": 0}, "mean_difference": -0.005, "mean_absolute_difference_as_percent_of_the_mean_size": 0.0, "mean_absolute_difference_in_changes_between_members_as_percent_of_their_mean_size": 3.4}, "PBEsol against r²SCAN": {"on_each_member's_sign": {"agree": 2, "disagree": 0}, "on_each_pair's_order": {"agree": 1, "disagree": 0}, "mean_difference": -0.015, "mean_absolute_difference_as_percent_of_the_mean_size": 0.0, "mean_absolute_difference_in_changes_between_members_as_percent_of_their_mean_size": 6.2}}}, {"quantity": "shift of the named atom's line from the free molecule's, in eV", "methods_and_checks": ["Plane-wave PAW DFT in VASP 6.6.1, as the difference of total energies with and without a core hole, corrected on a surface for the hole's periodic images. Each functional takes the same structure, which r²SCAN+rVV10 in our DFT code relaxed, mostly from a learned potential's proposal. Each element's binding energies are tied to one measured line, so the functionals' agreement on their size shows little, and it's their changes between members that test them. The runs have a frozen core, and on our test molecules r²SCAN's 2p shifts of Al, Si, P and S were on average 6 to 7% larger than all-electron PySCF's, by up to 0.6 eV, and some metals' were off by as large a share or more. A small shift whose initial- and final-state parts nearly cancel can be off by a larger one. A member with unlike atoms of an element gives the sort that its note names. Unless the quantity names an element, that atom can be of another element from one member to the next, as the one that binds comes first. Outside metals each face has its own zero, its vacuum level, so a change of binding energy between faces includes that of their potentials, and spectra wouldn't show it as it stands. Members can differ in their site and coverage, and their own records have the known errors."], "members": [{"member": "Co(CO)3(NO)", "note": "2p3/2 of Co in C3CoO3, bonded to 3 C, and to 2 Si and Ti of the surface; counted from free Co(CO)3(NO)'s Co bonded to N and 3 C; its sort is unchecked against measurements", "r²SCAN": -3.99, "RPBE": -3.94, "PBEsol": -3.89}, {"member": "CoCp(CO)2", "note": "2p3/2 of Co in C5H5Co, bonded to 5 C, and to 2 Si and 2 Ti of the surface; counted from free CoCp(CO)2's Co bonded to 7 C; its sort is unchecked against measurements", "r²SCAN": -4.17, "RPBE": -4.1, "PBEsol": -4.01}], "agreement": {"margin": 0.1, "all methods": {"on_each_member's_sign": {"agree": 2, "disagree": 0}, "on_each_pair's_order": {"agree": 1, "disagree": 0}}, "RPBE against r²SCAN": {"on_each_member's_sign": {"agree": 2, "disagree": 0}, "on_each_pair's_order": {"agree": 1, "disagree": 0}, "mean_difference": 0.06, "mean_absolute_difference_as_percent_of_the_mean_size": 1.5, "mean_absolute_difference_in_changes_between_members_as_percent_of_their_mean_size": 11.1}, "PBEsol against r²SCAN": {"on_each_member's_sign": {"agree": 2, "disagree": 0}, "on_each_pair's_order": {"agree": 1, "disagree": 0}, "mean_difference": 0.13, "mean_absolute_difference_as_percent_of_the_mean_size": 3.2, "mean_absolute_difference_in_changes_between_members_as_percent_of_their_mean_size": 33.3}}}, {"quantity": "O 1s binding energy from the Fermi level, in eV", "methods_and_checks": ["Plane-wave PAW DFT in VASP 6.6.1, as the difference of total energies with and without a core hole, corrected on a surface for the hole's periodic images. Each functional takes the same structure, which r²SCAN+rVV10 in our DFT code relaxed, mostly from a learned potential's proposal. Each element's binding energies are tied to one measured line, so the functionals' agreement on their size shows little, and it's their changes between members that test them. The runs have a frozen core, and on our test molecules r²SCAN's 2p shifts of Al, Si, P and S were on average 6 to 7% larger than all-electron PySCF's, by up to 0.6 eV, and some metals' were off by as large a share or more. A small shift whose initial- and final-state parts nearly cancel can be off by a larger one. A member with unlike atoms of an element gives the sort that its note names. Unless the quantity names an element, that atom can be of another element from one member to the next, as the one that binds comes first. Outside metals each face has its own zero, its vacuum level, so a change of binding energy between faces includes that of their potentials, and spectra wouldn't show it as it stands. Members can differ in their site and coverage, and their own records have the known errors."], "members": [{"member": "Co(CO)3(NO)", "note": "1s of O, bonded to Si and Ti of the surface; its sort is unchecked against measurements", "r²SCAN": 530.06, "RPBE": 530.05, "PBEsol": 530.23}, {"member": "CoCp(CO)2", "note": "1s of O in CO, bonded to C, and to Ti of the surface; its sort is unchecked against measurements", "r²SCAN": 530.57, "RPBE": 530.59, "PBEsol": 530.76}], "agreement": {"margin": 0.1, "all methods": {"on_each_member's_sign": {"agree": 2, "disagree": 0}, "on_each_pair's_order": {"agree": 1, "disagree": 0}}, "RPBE against r²SCAN": {"on_each_member's_sign": {"agree": 2, "disagree": 0}, "on_each_pair's_order": {"agree": 1, "disagree": 0}, "mean_difference": 0.005, "mean_absolute_difference_as_percent_of_the_mean_size": 0.0, "mean_absolute_difference_in_changes_between_members_as_percent_of_their_mean_size": 5.9}, "PBEsol against r²SCAN": {"on_each_member's_sign": {"agree": 2, "disagree": 0}, "on_each_pair's_order": {"agree": 1, "disagree": 0}, "mean_difference": 0.18, "mean_absolute_difference_as_percent_of_the_mean_size": 0.0, "mean_absolute_difference_in_changes_between_members_as_percent_of_their_mean_size": 3.9}}}, {"quantity": "C 1s binding energy from the Fermi level, in eV", "methods_and_checks": ["Plane-wave PAW DFT in VASP 6.6.1, as the difference of total energies with and without a core hole, corrected on a surface for the hole's periodic images. Each functional takes the same structure, which r²SCAN+rVV10 in our DFT code relaxed, mostly from a learned potential's proposal. Each element's binding energies are tied to one measured line, so the functionals' agreement on their size shows little, and it's their changes between members that test them. The runs have a frozen core, and on our test molecules r²SCAN's 2p shifts of Al, Si, P and S were on average 6 to 7% larger than all-electron PySCF's, by up to 0.6 eV, and some metals' were off by as large a share or more. A small shift whose initial- and final-state parts nearly cancel can be off by a larger one. A member with unlike atoms of an element gives the sort that its note names. Unless the quantity names an element, that atom can be of another element from one member to the next, as the one that binds comes first. Outside metals each face has its own zero, its vacuum level, so a change of binding energy between faces includes that of their potentials, and spectra wouldn't show it as it stands. Members can differ in their site and coverage, and their own records have the known errors."], "members": [{"member": "Co(CO)3(NO)", "note": "1s of C in C3CoO3, bonded to O and Co, and to Si and Ti of the surface; its sort is unchecked against measurements", "r²SCAN": 285.5, "RPBE": 285.41, "PBEsol": 285.62}, {"member": "CoCp(CO)2", "note": "1s of C in CO, bonded to O, and to 2 Si and Ti of the surface; its sort is unchecked against measurements", "r²SCAN": 283.8, "RPBE": 283.84, "PBEsol": 284.04}], "agreement": {"margin": 0.1, "all methods": {"on_each_member's_sign": {"agree": 2, "disagree": 0}, "on_each_pair's_order": {"agree": 1, "disagree": 0}}, "RPBE against r²SCAN": {"on_each_member's_sign": {"agree": 2, "disagree": 0}, "on_each_pair's_order": {"agree": 1, "disagree": 0}, "mean_difference": -0.025, "mean_absolute_difference_as_percent_of_the_mean_size": 0.0, "mean_absolute_difference_in_changes_between_members_as_percent_of_their_mean_size": 7.6}, "PBEsol against r²SCAN": {"on_each_member's_sign": {"agree": 2, "disagree": 0}, "on_each_pair's_order": {"agree": 1, "disagree": 0}, "mean_difference": 0.18, "mean_absolute_difference_as_percent_of_the_mean_size": 0.1, "mean_absolute_difference_in_changes_between_members_as_percent_of_their_mean_size": 7.1}}}, {"quantity": "shift from the substrate's own line, of a surface atom that the species has changed, in eV", "methods_and_checks": ["Plane-wave PAW DFT in VASP 6.6.1, as the difference of total energies with and without a core hole, corrected on a surface for the hole's periodic images. Each functional takes the same structure, which r²SCAN+rVV10 in our DFT code relaxed, mostly from a learned potential's proposal. Each element's binding energies are tied to one measured line, so the functionals' agreement on their size shows little, and it's their changes between members that test them. The runs have a frozen core, and on our test molecules r²SCAN's 2p shifts of Al, Si, P and S were on average 6 to 7% larger than all-electron PySCF's, by up to 0.6 eV, and some metals' were off by as large a share or more. A small shift whose initial- and final-state parts nearly cancel can be off by a larger one. A member with unlike atoms of an element gives the sort that its note names. Unless the quantity names an element, that atom can be of another element from one member to the next, as the one that binds comes first. Outside metals each face has its own zero, its vacuum level, so a change of binding energy between faces includes that of their potentials, and spectra wouldn't show it as it stands. Members can differ in their site and coverage, and their own records have the known errors."], "members": [{"member": "Co(CO)3(NO)", "note": "2p3/2 of surface Ti bonded to 6 Si, and to N, O and C of the species; its sort is unchecked against measurements", "r²SCAN": 0.72, "RPBE": 0.68, "PBEsol": 0.68}, {"member": "CoCp(CO)2", "note": "2p3/2 of surface Ti bonded to 6 Si, and to O and C of the species; its sort is unchecked against measurements", "r²SCAN": 0.66, "RPBE": 0.61, "PBEsol": 0.61}], "agreement": {"margin": 0.1, "all methods": {"on_each_member's_sign": {"agree": 2, "disagree": 0}, "on_each_pair's_order": {"agree": 0, "disagree": 0, "too_close_to_tell": 1}}, "RPBE against r²SCAN": {"on_each_member's_sign": {"agree": 2, "disagree": 0}, "on_each_pair's_order": {"agree": 0, "disagree": 0, "too_close_to_tell": 1}, "mean_difference": -0.045, "mean_absolute_difference_as_percent_of_the_mean_size": 6.5, "mean_absolute_difference_in_changes_between_members_as_percent_of_their_mean_size": null}, "PBEsol against r²SCAN": {"on_each_member's_sign": {"agree": 2, "disagree": 0}, "on_each_pair's_order": {"agree": 0, "disagree": 0, "too_close_to_tell": 1}, "mean_difference": -0.045, "mean_absolute_difference_as_percent_of_the_mean_size": 6.5, "mean_absolute_difference_in_changes_between_members_as_percent_of_their_mean_size": null}}}]}